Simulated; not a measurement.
{"material": "amorphous SiO₂/largely crystalline HfO₂ with an oxide layer of 50% Dy and 50% Mg", "family": "dipole layers between amorphous silica and largely crystalline hafnia", "design": {"dopant": "Mg", "codopant": "Dy", "share": 50}, "added_cations_1e14_per_cm2": {"Dy": 3.63, "Mg": 3.63}, "method": "Learned potentials made this structure. NEP89 quenched the two films, and PET-MAD relaxed them, and then, with every mass set to 25 u, melted the middle of the stack at 5000 K, held it at 3200 K for 4.5 ps, cooled it to 1400 K in 9 ps and then to 100 K, and relaxed it. r²SCAN in our DFT code at 500 eV (PAW, Γ point, dipole correction) then relaxed it for up to 12 steps, towards 0.12 eV/Å. Atoms tagged 0 stayed where the potentials put them, and those tagged 2 moved as one body. The undoped stacks' and crystalline oxides' values were calculated beforehand in our DFT code, with the same PAW files. A threshold shift is the vacuum step of a blank, which is the same stack with a layer of HfO₂, less this stack's. The learned potential is poor for open 4f shells, so it melted Y in place of Dy, and only the DFT relaxation tells the two apart. There Dy is trivalent, with its 4f electrons held in the core, so their levels are left out of the gap.", "check_against_measurements": "This method missed its check: for six elements, differences between mean shifts were 0.32 V off, where 0.25 was allowed and predicting no change gives 0.44. That supports a large change's direction, and not its size. The other quantities are unchecked. Measured with Dy alone, in other stacks: about −0.25 V from a 1 nm cap, of which an unknown share reached the interface (Van Elshocht et al., Journal of Vacuum Science and Technology B 27, 209, 2009).", "limits": "There is no silicon channel, gate metal or fixed charge, and the layer was put at the interface by hand. The potentials have no explicit long-range electrostatics. PET-MAD's energies favour large dipoles more than r²SCAN's do, so it probably exaggerates differences between layers. The slab's free faces can set its gap. The melt's height is fixed by an assumed volume for each oxide, which the added thickness mostly repeats.", "note": "This is one small glass. Its step scatters from glass to glass by 0.6 to 1.2 V, depending on the layer, so only the mean of many is a prediction. A state's shares are as our DFT code divides it among the atoms, and another division would give other shares.", "caution": "Some of these results are doubtful; see the notes after them.", "zero_of_the_shifts": "The blank only adds HfO₂ to HfO₂, which should shift nothing, yet its vacuum step lies 0.26 ± 0.05 V from that of the stack with no layer, for an unknown cause. So the zero of these shifts is unsure by about that much, and those from the blank were mostly more negative than the measured ones.", "threshold_shift_of_all_cells_V": {"mean": -0.388, "standard_error": 0.078, "cells": 128, "mean_from_the_stack_with_no_layer": -0.124}, "r2SCAN": {"vacuum_step_hafnia_less_silica_eV": -0.957, "slab_gap_eV": 3.565, "highest_filled_state_shares": {"O": 0.94, "Si": 0.0, "Hf": 0.03, "Dy": 0.03, "Mg": 0.0}, "lowest_empty_state_shares": {"O": 0.41, "Si": 0.0, "Hf": 0.59, "Dy": 0.0, "Mg": 0.0}, "threshold_shift_V": -0.718, "largest_force_left_eV_per_angstrom": 0.085, "dopants": {"Dy": {"effective_coordination_number": 5.3, "oxygen_bond_angstrom": 2.299, "share_of_its_oxygens_on_Si": 0.35, "share_of_its_oxygens_on_Hf": 0.65}, "Mg": {"effective_coordination_number": 4.35, "oxygen_bond_angstrom": 2.025, "share_of_its_oxygens_on_Si": 0.73, "share_of_its_oxygens_on_Hf": 0.47}}, "Si_O_Si_bridges": 42, "oxygens_on_one_Si": 12, "O_O_bonds": 0}, "structure_from_the_learned_potentials": {"cell_angstrom": [10.5, 10.5, 29.0], "elements": "O O O Si O O O Si Si Si O O O O Si O O O O O O O O O O Si Si O O O Si Si O Si O O Si O O O Si Si Si O Si O O Si O O O O O O O O Si O Si O O Si Si O Si O Si Si O Si O O O Hf O O Hf O O Hf O O O Hf O O Hf Hf Hf O O Hf Hf O O O Hf Hf O O O O O O O Hf O Hf Hf Hf O O O O O O O Hf O O Hf O O Hf O Hf O O O Hf Hf O Hf O O O O O O O O Hf Hf O O O Dy O O Dy O O Mg Dy O Dy Mg O Mg O Mg O", "tags": "100111011010110110000010100110101110001000001010011100100010110000110111221221111112122221112211212222122111121212221111221121111111212112222121111111111111111111", "positions_angstrom": [[7.839, 10.275, 12.272], [8.244, 7.063, 5.364], [1.873, 1.411, 7.183], [3.116, 5.313, 11.454], [1.944, 5.092, 12.524], [2.29, 6.3, 10.374], [1.326, 9.439, 7.452], [7.861, 6.094, 11.398], [9.776, 2.61, 9.805], [7.905, 9.722, 8.659], [4.867, 3.421, 13.189], [9.821, 8.393, 6.642], [9.327, 6.067, 12.048], [1.362, 2.405, 13.394], [4.308, 3.884, 6.572], [0.769, 0.238, 11.717], [5.644, 3.332, 10.453], [9.495, 9.501, 8.989], [7.973, 9.884, 5.448], [5.726, 4.216, 5.849], [7.394, 2.097, 5.716], [3.8, 10.243, 7.677], [9.494, 1.794, 12.908], [7.485, 3.846, 7.765], [7.651, 5.905, 9.754], [7.238, 3.66, 6.153], [0.405, 1.994, 6.932], [0.494, 2.633, 10.856], [6.961, 4.924, 12.142], [1.698, 5.361, 7.919], [4.411, 9.461, 13.051], [2.68, 9.256, 8.3], [3.208, 3.967, 10.539], [1.688, 9.416, 11.483], [8.595, 1.68, 10.467], [7.784, 0.582, 7.778], [1.443, 4.853, 6.388], [3.001, 4.612, 5.878], [4.44, 5.917, 12.05], [8.394, 4.509, 5.374], [8.338, 4.94, 8.623], [3.43, 1.327, 7.573], [1.965, 6.646, 8.858], [0.536, 7.417, 8.915], [6.941, 9.157, 11.46], [4.382, 4.26, 8.176], [9.35, 4.146, 9.615], [0.031, 8.687, 8.045], [7.431, 8.528, 7.621], [2.262, 9.478, 9.907], [2.95, 9.676, 12.472], [5.395, 9.294, 11.814], [0.649, 3.451, 6.296], [0.347, 5.81, 5.585], [6.986, 9.653, 9.932], [4.195, 2.248, 6.485], [9.213, 5.822, 5.9], [9.158, 5.789, 7.527], [5.995, 3.609, 12.032], [9.852, 1.128, 6.052], [4.452, 8.152, 14.098], [0.539, 1.74, 12.223], [8.248, 0.815, 6.225], [3.086, 7.684, 8.239], [8.273, 8.459, 6.205], [10.147, 2.132, 8.328], [7.61, 5.798, 16.214], [4.297, 3.359, 9.542], [3.798, 1.894, 9.045], [8.19, 1.352, 12.016], [0.876, 8.126, 12.002], [7.35, 7.63, 11.719], [9.124, 1.082, 21.36], [5.201, 9.918, 22.061], [0.279, 5.205, 14.853], [3.927, 2.776, 23.259], [5.4, 6.239, 21.748], [4.693, 9.581, 19.959], [9.49, 8.039, 20.897], [1.799, 4.542, 19.268], [1.824, 1.29, 18.134], [6.321, 3.957, 18.473], [6.297, 9.699, 16.352], [2.82, 7.801, 23.005], [3.011, 6.184, 17.829], [1.032, 4.452, 21.566], [5.294, 2.706, 21.718], [7.754, 1.039, 22.897], [0.362, 6.448, 21.548], [8.252, 6.884, 15.232], [4.477, 0.985, 18.324], [3.284, 2.076, 16.828], [2.58, 4.455, 22.868], [3.381, 9.756, 23.454], [8.851, 3.809, 21.1], [7.373, 6.61, 20.742], [10.462, 2.65, 21.825], [3.021, 0.343, 19.475], [5.999, 8.187, 22.55], [6.849, 6.026, 23.246], [3.786, 4.359, 21.223], [6.314, 4.424, 21.341], [5.017, 6.232, 19.487], [8.714, 9.56, 22.859], [1.126, 8.396, 22.096], [7.148, 2.656, 16.991], [7.514, 0.882, 17.924], [4.469, 9.267, 15.808], [8.028, 4.744, 19.503], [7.975, 7.66, 22.42], [9.532, 8.716, 17.486], [9.123, 2.709, 23.378], [3.003, 0.065, 16.08], [1.449, 2.785, 23.431], [1.55, 6.21, 23.309], [1.104, 0.793, 21.89], [10.303, 10.409, 19.405], [8.777, 7.68, 18.939], [7.324, 8.923, 19.359], [5.178, 2.592, 16.19], [10.211, 9.889, 21.297], [3.854, 7.829, 21.347], [8.767, 3.163, 18.435], [10.184, 1.671, 18.522], [6.138, 0.096, 23.636], [4.831, 5.148, 17.788], [2.177, 9.163, 18.919], [1.4, 7.56, 15.794], [4.908, 0.119, 14.076], [3.479, 7.631, 19.271], [6.041, 9.995, 18.399], [10.128, 1.276, 16.557], [7.886, 4.352, 22.744], [2.039, 3.124, 15.71], [6.417, 0.978, 21.332], [1.924, 6.429, 20.125], [3.427, 3.666, 18.269], [6.648, 2.791, 23.227], [9.279, 6.085, 22.756], [3.804, 0.98, 21.383], [4.005, 6.067, 23.267], [1.783, 5.62, 16.126], [2.679, 1.175, 23.029], [0.731, 2.791, 19.855], [0.805, 4.613, 17.637], [7.576, 1.683, 15.25], [8.416, 10.265, 15.948], [7.906, 6.155, 17.843], [4.533, 8.478, 17.64], [10.324, 3.082, 15.072], [8.118, 4.245, 15.984], [10.091, 9.416, 14.913], [4.734, 6.144, 13.991], [10.136, 7.368, 14.241], [9.767, 5.871, 19.706], [0.964, 9.52, 16.679], [5.801, 1.91, 14.313], [3.423, 5.277, 15.089], [2.785, 3.767, 13.859], [6.916, 2.257, 12.465], [0.632, 6.258, 11.544], [5.945, 5.803, 16.148]]}, "structure_after_r2SCAN": {"cell_angstrom": [10.5, 10.5, 29.0], "elements": "O O O Si O O O Si Si Si O O O O Si O O O O O O O O O O Si Si O O O Si Si O Si O O Si O O O Si Si Si O Si O O Si O O O O O O O O Si O Si O O Si Si O Si O Si Si O Si O O O Hf O O Hf O O Hf O O O Hf O O Hf Hf Hf O O Hf Hf O O O Hf Hf O O O O O O O Hf O Hf Hf Hf O O O O O O O Hf O O Hf O O Hf O Hf O O O Hf Hf O Hf O O O O O O O O Hf Hf O O O Dy O O Dy O O Mg Dy O Dy Mg O Mg O Mg O", "tags": "100111011010110110000010100110101110001000001010011100100010110000110111221221111112122221112211212222122111121212221111221121111111212112222121111111111111111111", "positions_angstrom": [[7.776, 10.303, 12.269], [8.244, 7.063, 5.364], [1.873, 1.411, 7.183], [3.163, 5.349, 11.456], [1.999, 5.112, 12.535], [2.302, 6.304, 10.372], [1.326, 9.439, 7.452], [7.856, 6.111, 11.355], [9.764, 2.611, 9.794], [7.905, 9.722, 8.659], [4.825, 3.458, 13.09], [9.821, 8.393, 6.642], [9.327, 6.069, 11.969], [1.366, 2.389, 13.328], [4.308, 3.884, 6.572], [0.684, 0.219, 11.66], [5.674, 3.36, 10.392], [9.495, 9.501, 8.989], [7.973, 9.884, 5.448], [5.726, 4.216, 5.849], [7.394, 2.097, 5.716], [3.8, 10.243, 7.677], [9.469, 1.826, 12.861], [7.485, 3.846, 7.765], [7.628, 5.923, 9.717], [7.238, 3.66, 6.153], [0.405, 1.994, 6.932], [0.492, 2.634, 10.828], [6.967, 4.942, 12.098], [1.698, 5.361, 7.919], [4.356, 9.475, 12.95], [2.68, 9.256, 8.3], [3.241, 3.994, 10.549], [1.629, 9.416, 11.438], [8.581, 1.674, 10.438], [7.784, 0.582, 7.778], [1.443, 4.853, 6.388], [3.001, 4.612, 5.878], [4.46, 5.988, 12.069], [8.394, 4.509, 5.374], [8.338, 4.94, 8.623], [3.43, 1.327, 7.573], [1.965, 6.646, 8.858], [0.536, 7.417, 8.915], [6.914, 9.165, 11.44], [4.382, 4.26, 8.176], [9.34, 4.149, 9.617], [0.031, 8.687, 8.045], [7.431, 8.528, 7.621], [2.228, 9.488, 9.884], [2.892, 9.71, 12.396], [5.351, 9.24, 11.735], [0.649, 3.451, 6.296], [0.347, 5.81, 5.585], [6.98, 9.676, 9.922], [4.195, 2.248, 6.485], [9.213, 5.822, 5.9], [9.158, 5.789, 7.527], [5.991, 3.643, 11.974], [9.852, 1.128, 6.052], [4.354, 8.21, 14.031], [0.521, 1.724, 12.18], [8.248, 0.815, 6.225], [3.086, 7.684, 8.239], [8.273, 8.459, 6.205], [10.147, 2.132, 8.328], [7.504, 5.988, 15.977], [4.299, 3.362, 9.534], [3.798, 1.894, 9.045], [8.157, 1.37, 11.985], [0.835, 8.117, 11.959], [7.376, 7.654, 11.692], [8.88, 1.262, 21.147], [4.957, 10.098, 21.848], [0.15, 5.329, 14.669], [3.683, 2.956, 23.045], [5.156, 6.419, 21.535], [4.479, 9.752, 19.767], [9.258, 8.222, 20.684], [1.675, 4.698, 19.136], [1.651, 1.465, 17.941], [6.14, 4.215, 18.15], [6.156, 9.917, 16.212], [2.576, 7.982, 22.792], [2.803, 6.381, 17.647], [0.788, 4.632, 21.352], [5.05, 2.886, 21.505], [7.51, 1.219, 22.683], [0.118, 6.628, 21.335], [8.159, 7.087, 15.022], [4.291, 1.188, 18.201], [3.141, 2.231, 16.684], [2.336, 4.635, 22.654], [3.137, 9.936, 23.24], [8.612, 3.994, 20.885], [7.136, 6.789, 20.53], [10.218, 2.83, 21.612], [2.8, 0.49, 19.282], [5.755, 8.367, 22.337], [6.605, 6.206, 23.032], [3.542, 4.539, 21.009], [6.07, 4.604, 21.128], [4.8, 6.379, 19.243], [8.47, 9.74, 22.645], [0.882, 8.577, 21.882], [7.023, 2.848, 16.79], [7.369, 1.089, 17.769], [4.342, 9.413, 15.68], [7.807, 4.942, 19.277], [7.731, 7.841, 22.206], [9.355, 8.914, 17.301], [8.879, 2.889, 23.164], [2.891, 0.224, 15.925], [1.205, 2.965, 23.217], [1.306, 6.39, 23.096], [0.86, 0.973, 21.676], [10.143, 10.597, 19.204], [8.571, 7.873, 18.732], [7.148, 9.139, 19.199], [5.033, 2.69, 15.996], [9.967, 10.069, 21.083], [3.61, 8.009, 21.133], [8.591, 3.362, 18.234], [10.009, 1.86, 18.33], [5.894, 0.276, 23.423], [4.604, 5.354, 17.442], [2.008, 9.316, 18.638], [1.249, 7.682, 15.631], [4.845, 0.177, 13.914], [3.295, 7.787, 19.073], [5.877, 10.22, 18.243], [9.981, 1.425, 16.382], [7.642, 4.532, 22.53], [1.85, 3.276, 15.594], [6.173, 1.158, 21.118], [1.711, 6.595, 19.947], [3.282, 3.854, 18.054], [6.404, 2.971, 23.013], [9.035, 6.265, 22.542], [3.56, 1.16, 21.169], [3.761, 6.247, 23.054], [1.604, 5.725, 15.991], [2.435, 1.355, 22.816], [0.574, 2.944, 19.671], [0.653, 4.777, 17.514], [7.492, 1.843, 15.088], [8.296, 10.405, 15.795], [7.734, 6.365, 17.604], [4.433, 8.624, 17.484], [10.188, 3.19, 14.881], [8.0, 4.433, 15.772], [9.993, 9.59, 14.734], [4.728, 6.21, 14.05], [10.061, 7.534, 14.082], [9.521, 6.07, 19.499], [0.824, 9.674, 16.511], [5.708, 1.943, 14.197], [3.415, 5.318, 15.208], [2.778, 3.783, 13.828], [6.886, 2.283, 12.392], [0.648, 6.207, 11.564], [5.848, 6.007, 15.83]]}, "notes_on_the_results": {"known_limit": "Where our DFT code holds a lanthanide's 4f shell in the core, it uses pslibrary's PAW files with an added f projector. That projector was set by agreement with VASP, so a repeat in VASP isn't wholly independent. "}, "run_times": ["melt and quench of 2 cells with the learned potential PET-MAD, 64 runs (162 atoms): 2,444 to 7,464 s each on 4 vCPUs (AMD EPYC, Intel Xeon).", "r²SCAN relaxation in our DFT code, 128 runs (162 atoms): 111 to 1,557 s each on 16 vCPUs (AMD EPYC, Intel Xeon).", "HSE06 single point in our DFT code, 4 runs (162 atoms): 434 to 1,188 s each on 16 vCPUs (AMD EPYC, Intel Xeon)."]}